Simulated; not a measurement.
{"film": "HfSi", "face": "HfSi(210)", "precursor": "HfCp2Cl2", "co_reactants": ["SiH4", "H2"], "abbreviations": {"CpH": "cyclopentadiene, C5H6", "Cp": "cyclopentadienyl, C5H5"}, "about": "A calculated cycle of thermal atomic layer deposition (ALD), in growth on one face of the film itself, so it says nothing of nucleation on another material. Its values are calculated, and use a measurement only where they say so. The precursor and the process may never have been tried, and volatility wasn't calculated. * marks an adsorbed species, (g) a gas and (s) a solid. Formulas show which atoms are joined, and no multiple bonds.", "caveat": "In rev-vdW-DF2's tests of this slab with Cl, CO and an adatom, a finer k-mesh than the energies' moved an energy of adsorption by up to 0.004 eV (0.2%), a wider cell (where the site was the same) by 0.009 eV (0.5%), and more held layers by 0.07 eV (4.1%), where the percentages are of those energies' mean size.", "series": ["Thermal ALD on HfSi(210) with SiH4 and then H2, in which the metal's precursor changes", "Thermal ALD on HfSi(210) from HfCp2Cl2, in which the co-reactant changes", "Thermal ALD from HfCp2Cl2 and SiH4 and then H2, in which the film or its face changes"], "conditions": "HfCp2Cl2 at 10 Pa for 2 s, then SiH4 at 100 Pa for 10 s, then H2 at 100 Pa for 10 s, each followed by 5 s in vacuum.", "method": {"slab": "The slab was cut from the crystal at rev-vdW-DF2's lattice (a = 6.878, b = 3.778, c = 5.234 Å), and is 6.0 Å thick, with its lowest 42% of atoms held and Si outermost. In rev-vdW-DF2 it had the lowest surface energy of 39 endings of 9 low-index faces that aren't polar, each in its smallest cell, at chemical potentials midway between those of the film's equilibria with its two neighbouring solids.", "dft": "Plane-wave PAW DFT in our DFT code. Each adsorbed fragment and each step was calculated alone on a slab about 11 to 14 Å wide. Learned potentials proposed poses and paths, and rev-vdW-DF2 gave the structures and the adsorbates' harmonic vibrations. r²SCAN+rVV10, optB88-vdW and RPBE are single points on those. optB88-vdW is close kin to rev-vdW-DF2, so their agreement shows little. RPBE has no dispersion, and can leave a molecule unbound on those structures, which acts as a false barrier to its landing, so its kinetics means little for bulky precursors.", "network": "The steps were listed by rule: the loss of each ligand, the scissions of small fragments, chosen transfers of H and of ligands, and the ways to volatile products. A step outside that list may be faster. A metal complex or silane that any of our cycles doses is taken only in the pose in which it lands, even where a step makes it on the face. Some have a form that is lower by 0.2 to about 2 eV, so such a step can be far too slow. A larger ligand breaks down only by the one or two routes that a rough search with the learned potential PET-MAD found easiest, and takes H in one order. That choice matters: for one Ru precursor, adding other cycles' carbon fragments cut the growth 7 to 600 times, and the precursor's own deposition thousands of times.", "rates": "Harmonic transition-state theory, on the adsorbates' own modes less a saddle's lowest, with those under 50 cm⁻¹ raised to that, and ideal gases with their full entropy. There's no tunnelling, and equivalent paths count once. Diffusion and a molecule's landing in its adsorbed state are assumed to have no barrier. An atom joins or leaves a solid, with no barrier, as a bare adatom. On a flat face a lone one usually lies well above the solid, so the last ligand may leave more easily at a real step or island. A metal atom can also do so with one of the face's O, as at a kink, and in a further run with one halogen. Either can give etching, which may or may not be real. Where DFT's layers of a compound film's own elements, or of Al or Zn, gather into islands, atoms also pass straight between those and the solids, which can speed etching as well as growth, though a step's values are a lone adatom's. Other atoms first have to leave theirs.", "simulation": "Our own mean-field rate equations, with 15 sites a nm² and nothing fitted to measurements, ran from the clean face for up to 100 cycles. Residues can go on building up for thousands, so even a growth that isn't marked as still changing may later fall, or stop. By-products never return, one with a metal, Si or B but no C or H leaves no faster than its vapour pressure in that functional allows (where it isn't also a reactant, and the calculated solids and 100 Pa of O2 can make it up; RPBE's is often many powers of ten above the others', and can give false etching), and the face keeps its structure. In a cycle, residues stay on top and block the face, and a solid that their chemical potentials favour is only noted. The precursor was also run by itself, on the steps that all its cycles on this face share, and once more with its metal's carbides, nitrides, oxides and phosphides free to grow and one atomic layer of the film within reach. Any carbon of its own can also become graphite, with no barrier, in a third such run, and in no other. In those three its own O, and its N except on a nitride, are crowded as its other fragments are. No other solid has a surface of its own, so the model can miss the growth of an oxide that ends a real window. The cycles ended sooner only where they repeated exactly, or were very slow to integrate. Any others are marked as still changing if their deposit varied by over 5% plus 0.005 atoms a nm² in the last 30, unless they swing. A swing's mean can depend on the time steps. The metal and each calculated compound of the film's two elements can grow, with no barrier to nucleation or to mixing, though a bare metal atom reaches a compound only through its pure solid, and one atomic layer of the earlier film can react in each cycle, or in the whole of a reactant's run by itself. Many windows rest on that depth. Si or B that nothing takes up stays adsorbed, so its dose limits itself by assumption. Bare foreign adatoms that are under 1e-20 a site name no solid, unless the face also holds islands of them, or bare carbon chains.", "crowding": "A fragment's binding weakens as in DFT's layers of it, or of one with the same two or more atoms other than H, and steeply beyond the densest, which a small cell can make too sharp for a large ligand. Any other, and NH3, is raised by the layer's spreading pressure times its van der Waals footprint, and if it's volatile by at most its binding. Any attraction in DFT's layers is left out, unless single atoms gather into islands. A gas with a calculated vapour pressure counts as volatile above 1e-4 Pa, a sharp switch that can itself start or stop the growth. Only this cycle's own layers lend their curves, so another cycle on this face may crowd the same fragment differently. A molecule that may lie on top of the layer takes almost no room, so one that evaporates slowly can pile up past a layer. A metal complex's saddle is raised as its reactants are, and any other by the mean of its two sides. There are no hydrogen bonds between unlike species, so NH3 and H2O are hindered too much. In 5678 of our rev-vdW-DF2 calculations of a fragment or a saddle in a layer of another, made after this rule was chosen, the mean rise was 0.52 eV, and 0.80 eV by this rule, whose mean error was 0.50 eV (77% of the rises' mean size). 40% of those layers were of O, CO, Cl or F, and 75% on pure metals. A full layer can jam, since a step's products need their whole size in it, which can give a false lack of growth. Growth can be very sensitive to those sizes: making one residue 7% smaller cut one cycle's a hundredfold, and giving fragments that differ only in H their own sizes, in place of one, moved some onsets by over 200 K, in several functionals alike. The model also assumes that H crowds only H, that bare metal atoms crowd only each other, that a co-reactant's own O, N, halogen, Si, B, Al or Zn species crowd only each other (but for O beside a halide or oxide precursor), and that all the rest crowd each other. In DFT's layers those groups do crowd each other. The assumption stands in for a real layer's defects and for reactions on top of it, so the groups' amounts can add up to more than a real face holds. One further run has a single group. Where a layer was calculated in two cells, and its lone fragment binds more strongly in the wider one than in the narrower, that gain is left out, as is any smaller repulsion."}, "checks_against_measurements": ["This model missed our pass mark against published processes (70% of each outcome right, and temperatures within 50 K, better than guessing their median and 75% in order). So did an earlier version, whose cases guided its changes. It ran at its own doses, on flat faces, and is fitted to no case, but wasn't built blind to any. Growth counted, self-limited or not, at any temperature that the paper tried, unless one foreign solid stayed favoured. The figures are rev-vdW-DF2's. Its new cases are too few for a pass. Of 6 processes that grew the metal, it grew it in 3, but all of those are just old cases with one more dose. In 6 that grew an oxide or a nitride, it grew no metal, but nothing else either. For 7 precursors, its temperatures of decomposition were a mean 219 K from the published ones (42% of the absolute temperature; +162 K with its sign), or 120 K (23%; +40 K) if their carbon can become graphite, against 85 K for guessing their median. Many of the published ones are only upper bounds, and one is disputed. On the old cases, which are no test of the changes, it grew the metal in 19 of the 24 that did (RPBE in 4, and rev-vdW-DF2 in 2 if every adsorbate crowds every other), and wrongly in 3 of the 11 that didn't. It was off by 78 K (16%; +58 K) in 18 lowest reported temperatures of growth, against 47 K for guessing, and by 267 K (50%; +255 K) in 8 of decomposition, or 126 K (24%; +37 K) with graphite, against 86 K. Temperatures outside 50 to 650 °C count as those ends, and without graphite 9 of the 15 precursors didn't decompose below 650 °C. Most of the processes that grew the metal burn the ligands of Ru, Rh or Ir, and none confirms the model's growth from a chloride, or of a silicide or an aluminide.", "The model also missed our pass mark on published processes for Co, Cu, Ni, Pt, W and four nitrides, with no silicide or aluminide among them. They were listed beforehand, but the model was then changed after runs on closely related cycles, and a few weren't calculated. In rev-vdW-DF2 it grew the metal in 13 of 15 that did (7 if every adsorbate crowds every other, and 4 in RPBE), though two of those were only a Cu precursor's own decomposition. The count stayed at 13 until more of nitrogen's steps were added, which made it 14, but that came after these results had been seen, so the gain is no test. It grew the metal in just 2 of 12 more that had been set aside as poorer tests. It grew a conducting nitride in 2 of 10 that did, and only from 450 °C. Of 28 that gave an oxide, another nitride or nothing, it wrongly grew the conductor in 11 (4 with that crowding), and nothing in 14. With O₂ or O₃ as the only co-reactant, all 12 processes of Co, Cu, Ni and W really gave oxides, but it gave the metal in 7. It was off by a mean 122 K (23% of the absolute temperature; +89 K with its sign) in 11 lowest reported temperatures of growth, most of all on the nitrides, against 79 K for guessing their median. In 11 temperatures of decomposition, many only bounds and none on Cu or Ni, it was off by 264 K (51%; +264 K), or 135 K (26%; +84 K) with graphite, against 66 K. Those figures count as 650 °C the 2 that didn't grow below that, and the 7 that didn't decompose (1 with graphite).", "Against the tabulated enthalpies of 26 whole reactions of 12 precursors (halides, carbonyls and RuO₄), for each molecule of precursor, the mean absolute error was 1.57 eV (47% of the mean size) in rev-vdW-DF2, 1.59 (47%) in r²SCAN+rVV10, 1.94 (57%) in optB88-vdW and 1.76 (52%) in RPBE. Every one was too far uphill in every method, so the methods' spread doesn't show this error. VASP repeated three of them in all but RPBE, and was a further 0.05 to 0.36 eV uphill (2% to 13% of the error). In rev-vdW-DF2, 93 differences between them of over 0.3 eV (5.1 on average) were 15% off, and 95% had the right sign. So rev-vdW-DF2 missed our pass mark (0.5 eV and 15%). For 3 that burn two precursors' ligands, the mean absolute error was 5.53 eV (8.9% of the mean size) in rev-vdW-DF2, 4.46 (7.1%) in r²SCAN+rVV10, 5.67 (9.1%) in optB88-vdW and 4.88 (7.8%) in RPBE. So rev-vdW-DF2 missed our pass mark (the same).", "Against 15 barriers of small molecules on Ru, Rh, Ir and NiAl, derived from measurements (three are those of functionals that match molecular beams, one of them RPBE), the mean absolute error was 0.41 eV (46% of the mean size) in rev-vdW-DF2, 0.50 (55%) in r²SCAN+rVV10, 0.35 (39%) in optB88-vdW and 0.16 (18%) in RPBE. On average rev-vdW-DF2 put the 7 from the gas 0.56 eV (77%) too low, the 5 splittings on the surface 0.29 eV (31%) too low and the 3 recombinations 0.28 eV (22%) too high. In rev-vdW-DF2, 29 differences between them of over 0.2 eV (0.87 on average) were 58% off, and 86% had the right sign. So rev-vdW-DF2 missed our pass mark (0.2 eV and 25%, with differences under 50% off and 85% right in sign). RPBE met it. Trends between faces are barely tested. No measured case had a halogen, a precursor or a large ligand, or was on Mo or a silicide.", "Against 9 binding energies of H, O and small molecules on Ru, Rh and Ir, derived from measurements, the mean absolute error was 0.33 eV (29% of the mean size) in rev-vdW-DF2, 0.49 (43%) in r²SCAN+rVV10, 0.33 (29%) in optB88-vdW and 0.29 (25%) in RPBE. In rev-vdW-DF2, all of them were too strong. RPBE's error is mostly that of NH₃ and two alkanes, which it binds too weakly or not at all. In rev-vdW-DF2, 7 differences between them of over 0.2 eV (0.61 on average) were 25% off, and 100% had the right sign. So rev-vdW-DF2 missed our pass mark (0.2 eV and 25%, with differences under 50% off and 85% right in sign). Trends between faces are barely tested. No measured case had a halogen, a precursor or a large ligand, or was on Mo or a compound."], "this_network": {"fragments": 77, "steps": {"with a saddle": 101, "with no saddle on their lowest proposed path": 3, "with an estimated top": 5, "dropped, since a fragment of theirs falls apart by itself": 2, "left out for want of a value": 1}, "layers": 14, "left_out": ["SiCl* + H* → HCl* + Si*"]}, "how_steps_are_given": "Each functional's list is the reaction energy and the barrier (electronic, in eV), and log10 of the rate constant per second at 200, 300 and 400 °C. All are for the bare face, and count from reactants that lie apart, so crowding changes them. A rate is the constant times each reactant's coverage, and a landing's is for one site at its dose's pressure. The bonds and the prefactor are rev-vdW-DF2's, and the prefactor goes with the electronic barrier at 300 °C. The lists of fastest steps rank only scissions, chosen transfers and desorption, and not additions or most other reverse steps, which may be faster.", "cycle": {"simulation": "rev-vdW-DF2's at 450 °C", "outcome": "self-limited growth, off the film's composition, with solid C favoured", "its last cycle's balance for each Hf atom, to two figures, without traces but with side reactions, which an endless supply of gas can make huge": "2 HfCp2Cl2(g) + 7.4 H2(g) + 1.9 SiH4(g) → 0.94 HfSi2(s) + 0.051 HfSi(s) + HfCl4(g) + 3.1 C2H4(g) + 4.1 C2H2(g) + 5.5 CH4(g)", "route": "One closed route along that cycle's net flows, for one unit of HfSi2. Others run beside it, so its net reaction needn't be the balance.", "net": {"reaction": "2 HfCp2Cl2(g) + 1/2 H2(g) + 2 SiH4(g) → HfSi2(s) + HfCl4(g) + 17/2 C2H2(g) + 3 CH4(g)", "electronic energy, and free energy at 200, 300 and 400 °C with each gas at 1 bar, in eV": {"rev-vdW-DF2": [17.14, 10.36, 9.01, 7.65], "r²SCAN+rVV10": [18.13, 11.34, 9.99, 8.64], "optB88-vdW": [17.02, 10.24, 8.89, 7.53], "RPBE": [14.49, 7.71, 6.35, 5.0]}, "agreement": "The functionals agree on the sign at 300 °C, where they differ by up to 3.64 eV, or 43% of its mean size."}, "doses": [{"dose": "HfCp2Cl2", "sum": "2 HfCp2Cl2(g) → HfCl4(g) + Hf(cyclo[CCHCHCHCH])* + 9/2 C2H2(g) + 7/2 H2(g) + 3 C2*", "steps": [{"step": "HfCp2Cl2(g) → HfCp2Cl2*", "times": "2", "rev-vdW-DF2": [-1.95, 0.0, 3.6, 3.6, 3.5], "r²SCAN+rVV10": [-2.09, 0.0, 3.6, 3.6, 3.5], "optB88-vdW": [-2.07, 0.0, 3.6, 3.6, 3.5], "RPBE": [-0.21, 0.0, 0.0, -0.2, -0.2]}, {"step": "HfCp2Cl2* → HfCp2Cl* + Cl*", "rev-vdW-DF2": [0.03, 0.09, 11.4, 11.5, 11.6], "r²SCAN+rVV10": [0.12, 0.12, 11.3, 11.5, 11.6], "optB88-vdW": [0.14, 0.14, 11.4, 11.5, 11.6], "RPBE": [0.38, 0.38, 10.0, 10.7, 11.1], "bonds_at_the_saddle": "Hf–Cl 3.26 Å", "log10_prefactor": 12.3}, {"step": "HfCp2Cl2* → Hf(cyclo[CCHCHCHCH])CpCl2* + H*", "rev-vdW-DF2": [-0.05, 0.74, 6.2, 7.3, 8.1], "r²SCAN+rVV10": [0.01, 0.78, 5.8, 7.0, 7.8], "optB88-vdW": [0.11, 0.83, 5.3, 6.6, 7.5], "RPBE": [0.36, 1.04, 3.0, 4.7, 5.8], "bonds_at_the_saddle": "C–H 1.52 Å", "log10_prefactor": 13.8}, {"step": "Hf(cyclo[CCHCHCHCH])CpCl2* → HfCpCl2* + cyclo[CCHCHCHCH]*", "note": "Its lowest proposed path had no saddle. Any further barrier is the height of a pose on that path over the lowest one.", "rev-vdW-DF2": [-0.79, 0.62, 7.1, 8.3, 9.2], "r²SCAN+rVV10": [-0.82, 0.63, 7.0, 8.2, 9.1], "optB88-vdW": [-0.76, 0.55, 7.9, 9.0, 9.7], "RPBE": [-0.77, 0.71, 6.2, 7.6, 8.5], "log10_prefactor": 13.8}, {"step": "HfCp2Cl* → HfCpCl* + (Cp)*", "rev-vdW-DF2": [-0.48, 0.35, 9.1, 9.8, 10.3], "r²SCAN+rVV10": [-0.42, 0.37, 9.0, 9.7, 10.2], "optB88-vdW": [-0.46, 0.32, 9.4, 10.1, 10.5], "RPBE": [-0.75, 0.21, 10.6, 11.0, 11.3], "bonds_at_the_saddle": "Hf–C 2.85 Å", "log10_prefactor": 12.9}, {"step": "HfCpCl2* → HfCl2* + (Cp)*", "note": "Its top is the highest of several saddles.", "rev-vdW-DF2": [0.82, 1.42, -1.4, 1.1, 3.0], "r²SCAN+rVV10": [1.03, 1.61, -3.4, -0.5, 1.6], "optB88-vdW": [0.84, 1.39, -1.0, 1.5, 3.2], "RPBE": [0.93, 1.54, -2.7, 0.1, 2.1], "bonds_at_the_saddle": "Hf–C 3.26 Å", "log10_prefactor": 13.7}, {"step": "HfCpCl* → Hf(Cp)* + Cl*", "rev-vdW-DF2": [0.94, 1.25, 0.0, 2.3, 4.0], "r²SCAN+rVV10": [1.08, 1.39, -1.5, 1.1, 2.9], "optB88-vdW": [0.91, 1.23, 0.3, 2.5, 4.2], "RPBE": [0.8, 1.1, 1.5, 3.6, 5.1], "bonds_at_the_saddle": "Hf–Cl 3.47 Å", "log10_prefactor": 13.3}, {"step": "Hf(Cp)* → Hf(cyclo[CCHCHCHCH])* + H*", "rev-vdW-DF2": [0.33, 0.95, 3.8, 5.4, 6.4], "r²SCAN+rVV10": [0.35, 1.0, 3.3, 4.9, 6.1], "optB88-vdW": [0.44, 1.0, 3.3, 4.9, 6.0], "RPBE": [0.77, 1.07, 2.6, 4.3, 5.5], "bonds_at_the_saddle": "C–H 1.63 Å", "log10_prefactor": 13.7}, {"step": "(Cp)* → cyclo[CCHCHCHCH]* + H*", "times": "2", "rev-vdW-DF2": [0.02, 1.38, -0.3, 1.9, 3.5], "r²SCAN+rVV10": [-0.01, 1.49, -1.5, 0.9, 2.7], "optB88-vdW": [0.13, 1.5, -1.7, 0.8, 2.6], "RPBE": [0.35, 1.67, -3.5, -0.7, 1.3], "bonds_at_the_saddle": "C–H 1.59 Å", "log10_prefactor": 14.0}, {"step": "cyclo[CCHCHCHCH]* → CHCHCHCHC*", "times": "3", "rev-vdW-DF2": [0.33, 1.84, -5.3, -2.0, 0.4], "r²SCAN+rVV10": [0.29, 1.92, -6.0, -2.6, -0.2], "optB88-vdW": [0.33, 1.85, -5.3, -2.0, 0.3], "RPBE": [0.52, 1.93, -6.1, -2.7, -0.3], "bonds_at_the_saddle": "C–C 2.06 Å", "log10_prefactor": 14.2}, {"step": "CHCHCHCHC* → CHCHC* + C2H2*", "times": "3", "rev-vdW-DF2": [0.32, 1.6, -3.6, -0.7, 1.3], "r²SCAN+rVV10": [0.33, 1.69, -4.6, -1.6, 0.6], "optB88-vdW": [0.37, 1.67, -4.4, -1.4, 0.7], "RPBE": [0.47, 1.75, -5.2, -2.1, 0.1], "bonds_at_the_saddle": "C–C 1.87 Å", "log10_prefactor": 13.3}, {"step": "HfCl2* + Cl* → HfCl3*", "rev-vdW-DF2": [-0.56, 0.25, 9.6, 10.0, 10.4], "r²SCAN+rVV10": [-0.69, 0.26, 9.5, 9.9, 10.3], "optB88-vdW": [-0.57, 0.29, 9.2, 9.7, 10.1], "RPBE": [-0.62, 0.44, 7.6, 8.4, 9.0], "bonds_at_the_saddle": "Hf–Cl 3.42 Å", "log10_prefactor": 12.2}, {"step": "HfCl3* + Cl* → HfCl4*", "rev-vdW-DF2": [-0.08, 0.32, 8.3, 8.9, 9.3], "r²SCAN+rVV10": [-0.07, 0.35, 7.9, 8.5, 9.0], "optB88-vdW": [-0.05, 0.33, 8.2, 8.8, 9.2], "RPBE": [0.21, 0.66, 4.7, 5.9, 6.7], "bonds_at_the_saddle": "Hf–Cl 3.12 Å", "log10_prefactor": 11.6}, {"step": "HfCl4* → HfCl4(g)", "rev-vdW-DF2": [2.69, 2.69, -10.3, -5.5, -2.2], "r²SCAN+rVV10": [2.87, 2.87, -12.2, -7.1, -3.5], "optB88-vdW": [2.71, 2.71, -10.5, -5.6, -2.3], "RPBE": [1.09, 1.09, 6.8, 8.6, 9.8], "log10_prefactor": 18.2}, {"step": "CHCHC* → CHC* + CH*", "times": "3", "rev-vdW-DF2": [0.7, 1.68, -3.4, -0.3, 1.8], "r²SCAN+rVV10": [0.64, 1.76, -4.2, -1.1, 1.2], "optB88-vdW": [0.69, 1.66, -3.2, -0.2, 1.9], "RPBE": [0.67, 1.62, -2.7, 0.2, 2.2], "bonds_at_the_saddle": "C–C 2.09 Å", "log10_prefactor": 14.4}, {"step": "CHC* → C2* + H*", "times": "3", "rev-vdW-DF2": [0.2, 1.01, 3.7, 5.4, 6.6], "r²SCAN+rVV10": [0.22, 1.11, 2.7, 4.5, 5.9], "optB88-vdW": [0.2, 1.0, 3.8, 5.5, 6.7], "RPBE": [0.35, 1.17, 2.1, 4.0, 5.4], "bonds_at_the_saddle": "C–H 1.87 Å", "log10_prefactor": 14.3}, {"step": "2 CH* → C2H2*", "times": "3/2", "rev-vdW-DF2": [-0.03, 1.25, -0.3, 2.0, 3.6], "r²SCAN+rVV10": [0.04, 1.36, -1.5, 1.1, 2.8], "optB88-vdW": [0.06, 1.3, -0.9, 1.5, 3.2], "RPBE": [0.01, 1.3, -0.9, 1.6, 3.3], "bonds_at_the_saddle": "C–C 2.31 Å", "log10_prefactor": 13.0}, {"step": "C2H2* → C2H2(g)", "times": "9/2", "rev-vdW-DF2": [2.41, 2.41, -8.0, -3.6, -0.6], "r²SCAN+rVV10": [2.57, 2.57, -9.7, -5.0, -1.7], "optB88-vdW": [2.29, 2.29, -6.7, -2.5, 0.4], "RPBE": [1.61, 1.61, 0.5, 3.4, 5.4], "log10_prefactor": 17.6}, {"step": "2 H* → H2*", "times": "7/2", "rev-vdW-DF2": [0.09, 0.67, 6.5, 7.7, 8.6], "r²SCAN+rVV10": [0.1, 0.71, 6.1, 7.4, 8.3], "optB88-vdW": [0.05, 0.66, 6.6, 7.8, 8.6], "RPBE": [-0.03, 0.62, 7.1, 8.2, 9.0], "bonds_at_the_saddle": "H–H 1.29 Å", "log10_prefactor": 13.6}, {"step": "H2* → H2(g)", "times": "7/2", "rev-vdW-DF2": [0.38, 0.38, 11.0, 11.6, 11.9], "r²SCAN+rVV10": [0.44, 0.44, 10.4, 11.1, 11.5], "optB88-vdW": [0.37, 0.37, 11.2, 11.7, 12.1], "RPBE": [0.18, 0.18, 13.0, 13.1, 13.1], "log10_prefactor": 14.9}]}, {"dose": "SiH4", "sum": "HfSi(s) + 2 SiH4(g) → HfSi2(s) + 4 H2(g) + Si*", "steps": [{"step": "SiH4(g) → SiH4*", "times": "2", "rev-vdW-DF2": [-1.21, 0.0, 5.2, 5.1, 5.1], "r²SCAN+rVV10": [-1.31, 0.0, 5.2, 5.1, 5.1], "optB88-vdW": [-1.14, 0.0, 5.2, 5.1, 5.1], "RPBE": [-0.58, 0.0, 5.2, 5.1, 5.1]}, {"step": "SiH4* → SiH3* + H*", "times": "2", "rev-vdW-DF2": [-0.03, 0.19, 11.7, 11.9, 12.2], "r²SCAN+rVV10": [-0.05, 0.22, 11.4, 11.7, 12.0], "optB88-vdW": [0.04, 0.22, 11.4, 11.8, 12.0], "RPBE": [0.07, 0.23, 11.3, 11.7, 11.9], "bonds_at_the_saddle": "Si–H 1.89 Å", "log10_prefactor": 13.7}, {"step": "SiH3* → SiH2* + H*", "times": "2", "rev-vdW-DF2": [0.03, 0.23, 11.2, 11.6, 11.8], "r²SCAN+rVV10": [0.08, 0.27, 10.9, 11.3, 11.6], "optB88-vdW": [0.03, 0.26, 10.9, 11.3, 11.6], "RPBE": [0.07, 0.25, 11.0, 11.4, 11.6], "bonds_at_the_saddle": "Si–H 1.98 Å", "log10_prefactor": 13.6}, {"step": "SiH2* → SiH* + H*", "times": "2", "rev-vdW-DF2": [0.29, 0.57, 7.9, 8.9, 9.6], "r²SCAN+rVV10": [0.37, 0.62, 7.4, 8.5, 9.2], "optB88-vdW": [0.31, 0.6, 7.6, 8.6, 9.3], "RPBE": [0.38, 0.58, 7.8, 8.8, 9.5], "bonds_at_the_saddle": "Si–H 2.15 Å", "log10_prefactor": 13.9}, {"step": "SiH* → Si* + H*", "times": "2", "rev-vdW-DF2": [-0.11, 0.29, 10.8, 11.2, 11.5], "r²SCAN+rVV10": [-0.16, 0.29, 10.7, 11.1, 11.5], "optB88-vdW": [-0.02, 0.39, 9.7, 10.3, 10.8], "RPBE": [-0.07, 0.35, 10.1, 10.7, 11.1], "bonds_at_the_saddle": "Si–H 1.92 Å", "log10_prefactor": 13.7}, {"step": "HfSi(s) + Si* → HfSi2(s)", "reaction_energy_eV": {"rev-vdW-DF2": -0.21, "r²SCAN+rVV10": -0.19, "optB88-vdW": -0.21, "RPBE": -0.19}}, {"step": "2 H* → H2*", "times": "4", "values": "as above"}, {"step": "H2* → H2(g)", "times": "4", "values": "as above"}]}, {"dose": "H2", "sum": "Hf(cyclo[CCHCHCHCH])* + 8 H2(g) + 3 C2* + Si* → HfSi(s) + 4 C2H2(g) + 3 CH4(g)", "steps": [{"step": "H2(g) → H2*", "times": "8", "rev-vdW-DF2": [-0.38, 0.0, 5.8, 5.7, 5.7], "r²SCAN+rVV10": [-0.44, 0.0, 5.8, 5.7, 5.7], "optB88-vdW": [-0.37, 0.0, 5.8, 5.7, 5.7], "RPBE": [-0.18, 0.0, 5.5, 5.4, 5.4]}, {"step": "H2* → 2 H*", "times": "8", "rev-vdW-DF2": [-0.09, 0.58, 7.4, 8.3, 8.9], "r²SCAN+rVV10": [-0.1, 0.61, 7.2, 8.1, 8.7], "optB88-vdW": [-0.05, 0.62, 7.1, 8.0, 8.7], "RPBE": [0.03, 0.65, 6.7, 7.7, 8.4], "bonds_at_the_saddle": "H–H 1.29 Å", "log10_prefactor": 13.4}, {"step": "Hf(cyclo[CCHCHCHCH])* + H* → Hf(Cp)*", "rev-vdW-DF2": [-0.33, 0.62, 6.4, 7.6, 8.4], "r²SCAN+rVV10": [-0.35, 0.65, 6.1, 7.4, 8.2], "optB88-vdW": [-0.44, 0.56, 7.1, 8.1, 8.9], "RPBE": [-0.77, 0.29, 9.9, 10.5, 10.9], "bonds_at_the_saddle": "C–H 1.63 Å", "log10_prefactor": 13.1}, {"step": "Hf(Cp)* → Hf* + (Cp)*", "rev-vdW-DF2": [1.49, 2.06, -8.5, -4.7, -2.0], "r²SCAN+rVV10": [1.83, 2.36, -11.7, -7.4, -4.3], "optB88-vdW": [1.45, 1.99, -7.7, -4.1, -1.5], "RPBE": [1.68, 2.19, -9.9, -5.8, -3.0], "bonds_at_the_saddle": "Hf–C 3.37 Å", "log10_prefactor": 13.4}, {"step": "(Cp)* → cyclo[CCHCHCHCH]* + H*", "values": "as above"}, {"step": "cyclo[CCHCHCHCH]* → CHCHCHCHC*", "values": "as above"}, {"step": "CHCHCHCHC* → CHCHCHC* + CH*", "rev-vdW-DF2": [0.11, 1.11, 1.9, 3.9, 5.2], "r²SCAN+rVV10": [0.07, 1.13, 1.7, 3.7, 5.1], "optB88-vdW": [0.1, 1.11, 1.8, 3.8, 5.2], "RPBE": [0.13, 1.18, 1.1, 3.2, 4.7], "bonds_at_the_saddle": "C–C 2.24 Å", "log10_prefactor": 13.6}, {"step": "CHCHCHC* → CHCHC* + CH*", "rev-vdW-DF2": [0.25, 1.31, -0.2, 2.1, 3.7], "r²SCAN+rVV10": [0.22, 1.42, -1.5, 1.1, 2.9], "optB88-vdW": [0.21, 1.28, 0.1, 2.4, 4.0], "RPBE": [0.33, 1.44, -1.6, 0.9, 2.8], "bonds_at_the_saddle": "C–C 2.10 Å", "log10_prefactor": 13.6}, {"step": "CHCHC* → CHC* + CH*", "values": "as above"}, {"step": "C2* + H* → CHC*", "times": "3", "rev-vdW-DF2": [-0.2, 0.82, 4.8, 6.3, 7.4], "r²SCAN+rVV10": [-0.22, 0.89, 4.1, 5.7, 6.9], "optB88-vdW": [-0.2, 0.8, 5.0, 6.5, 7.5], "RPBE": [-0.35, 0.82, 4.8, 6.3, 7.4], "bonds_at_the_saddle": "C–H 1.87 Å", "log10_prefactor": 13.5}, {"step": "CHC* + H* → C2H2*", "times": "4", "rev-vdW-DF2": [-0.55, 0.74, 6.0, 7.4, 8.4], "r²SCAN+rVV10": [-0.55, 0.89, 4.4, 6.0, 7.2], "optB88-vdW": [-0.54, 0.67, 6.7, 7.9, 8.8], "RPBE": [-0.58, 0.76, 5.8, 7.2, 8.2], "bonds_at_the_saddle": "C–H 2.06 Å", "log10_prefactor": 13.9}, {"step": "C2H2* → C2H2(g)", "times": "4", "values": "as above"}, {"step": "CH* + H* → CH2*", "times": "3", "rev-vdW-DF2": [-0.26, 0.71, 5.6, 6.9, 7.9], "r²SCAN+rVV10": [-0.28, 0.78, 4.9, 6.4, 7.4], "optB88-vdW": [-0.25, 0.75, 5.2, 6.6, 7.6], "RPBE": [-0.31, 0.68, 5.9, 7.2, 8.1], "bonds_at_the_saddle": "C–H 1.73 Å", "log10_prefactor": 13.2}, {"step": "CH2* + H* → CH3*", "times": "3", "rev-vdW-DF2": [0.16, 0.98, 2.7, 4.5, 5.8], "r²SCAN+rVV10": [0.17, 1.08, 1.7, 3.7, 5.1], "optB88-vdW": [0.16, 1.01, 2.4, 4.3, 5.6], "RPBE": [0.04, 0.94, 3.2, 4.9, 6.1], "bonds_at_the_saddle": "C–H 1.71 Å", "log10_prefactor": 13.1}, {"step": "CH3* + H* → CH4*", "times": "3", "rev-vdW-DF2": [-0.56, 0.55, 8.2, 9.2, 10.0], "r²SCAN+rVV10": [-0.59, 0.57, 8.0, 9.0, 9.8], "optB88-vdW": [-0.64, 0.49, 8.8, 9.7, 10.4], "RPBE": [-0.9, 0.29, 10.9, 11.5, 11.9], "bonds_at_the_saddle": "C–H 1.72 Å", "log10_prefactor": 14.1}, {"step": "CH4* → CH4(g)", "times": "3", "rev-vdW-DF2": [0.3, 0.3, 11.5, 11.9, 12.1], "r²SCAN+rVV10": [0.36, 0.36, 10.8, 11.3, 11.6], "optB88-vdW": [0.32, 0.32, 11.3, 11.7, 12.0], "RPBE": [-0.07, 0.0, 13.0, 13.1, 13.1], "log10_prefactor": 14.5}, {"step": "Hf* → Hf(s)", "reaction_energy_eV": {"rev-vdW-DF2": -1.46, "r²SCAN+rVV10": -1.71, "optB88-vdW": -1.49, "RPBE": -1.51}}, {"step": "1/2 Hf(s) + Si* → 1/2 HfSi2(s)", "times": "2", "reaction_energy_eV": {"rev-vdW-DF2": -0.97, "r²SCAN+rVV10": -1.07, "optB88-vdW": -0.96, "RPBE": -0.96}}, {"step": "HfSi2(s) → HfSi(s) + Si*", "reaction_energy_eV": {"rev-vdW-DF2": 0.21, "r²SCAN+rVV10": 0.19, "optB88-vdW": 0.21, "RPBE": 0.19}}]}]}, "competing_reactions": {"fastest_steps_of_each_reactant_and_ligand": {"HfCp2Cl2*": [{"step": "HfCp2Cl2* → HfCp2Cl* + Cl*", "values": "as above"}, {"step": "HfCp2Cl2* → Hf(cyclo[CCHCHCHCH])CpCl2* + H*", "values": "as above"}, {"step": "HfCp2Cl2* + Si* → HfCp2Cl* + SiCl*", "note": "Its top isn't a converged saddle, but is held where a learned potential's was.", "rev-vdW-DF2": [0.49, 0.59, 6.0, 7.1, 7.8], "r²SCAN+rVV10": [0.71, 0.77, 4.1, 5.5, 6.5], "optB88-vdW": [0.58, 0.62, 5.7, 6.8, 7.6], "RPBE": [0.93, 0.93, 3.6, 5.2, 6.2], "log10_prefactor": 12.2}, {"step": "HfCp2Cl2* → HfCp2Cl2(g)", "rev-vdW-DF2": [1.95, 1.95, -2.0, 1.5, 3.8], "r²SCAN+rVV10": [2.09, 2.09, -3.5, 0.2, 2.8], "optB88-vdW": [2.07, 2.07, -3.2, 0.4, 3.0], "RPBE": [0.21, 0.21, 13.0, 13.1, 13.1], "log10_prefactor": 18.6}], "SiH4*": [{"step": "SiH4* → SiH3* + H*", "values": "as above"}, {"step": "SiH4* → SiH4(g)", "rev-vdW-DF2": [1.21, 1.21, 3.8, 5.9, 7.4], "r²SCAN+rVV10": [1.31, 1.31, 2.8, 5.1, 6.7], "optB88-vdW": [1.14, 1.14, 4.6, 6.6, 8.0], "RPBE": [0.58, 0.58, 10.5, 11.5, 12.1], "log10_prefactor": 16.6}, {"step": "SiH4* + Cl* → SiH3* + Cl* + H*", "note": "Its top isn't a converged saddle, but is held where a learned potential's was. No minimum was found for HCl*, whose pieces stand for it.", "rev-vdW-DF2": [-0.03, 1.96, -6.7, -3.2, -0.7], "r²SCAN+rVV10": [-0.05, 2.1, -8.3, -4.4, -1.7], "optB88-vdW": [0.04, 2.04, -7.6, -3.9, -1.3], "RPBE": [0.07, 2.02, -7.5, -3.8, -1.2], "log10_prefactor": 14.0}], "H2*": [{"step": "H2* → H2(g)", "values": "as above"}, {"step": "H2* → 2 H*", "values": "as above"}, {"step": "H2* + Cl* → Cl* + 2 H*", "note": "No minimum was found for HCl*, whose pieces stand for it.", "rev-vdW-DF2": [-0.09, 1.49, -2.6, 0.1, 1.9], "r²SCAN+rVV10": [-0.1, 1.54, -3.1, -0.3, 1.6], "optB88-vdW": [-0.05, 1.58, -3.6, -0.7, 1.3], "RPBE": [0.03, 1.55, -3.2, -0.5, 1.5], "bonds_at_the_saddle": "H–H 1.56 Å, H–Cl 1.34 Å", "log10_prefactor": 13.2}], "(Cp)*": [{"step": "(Cp)* → cyclo[CCHCHCHCH]* + H*", "values": "as above"}]}, "the_precursor_alone": {"about": "One dose and purge of the precursor on the clean face at 400 °C, in rev-vdW-DF2's simulation.", "gases_given_off_less_taken_up_per_nm2": {"H2(g)": 2.3, "HfCp2Cl2(g)": -1.8, "HfCl4(g)": 0.89, "C2H2(g)": 0.049}, "left_on_each_nm2": {"CHCHCHC*": 1.3, "CHCHC*": 0.99, "Hf(cyclo[CCHCHCHCH])*": 0.55, "C2*": 0.46, "cyclo[CCHCHCHCH]*": 0.45, "Hf(cyclo[CCHCHCHCH])(Cp)*": 0.34}, "one_of_its_routes": "HfCp2Cl2(g) → 1/2 Hf(cyclo[CCHCHCHCH])(Cp)* + 1/2 HfCl4(g) + cyclo[CCHCHCHCH]* + 3/4 H2(g)", "steps": [{"step": "HfCp2Cl2(g) → HfCp2Cl2*", "values": "as above"}, {"step": "HfCp2Cl2* → Hf(cyclo[CCHCHCHCH])CpCl2* + H*", "values": "as above"}, {"step": "Hf(cyclo[CCHCHCHCH])CpCl2* → HfCpCl2* + cyclo[CCHCHCHCH]*", "values": "as above"}, {"step": "HfCpCl2* → HfCpCl* + Cl*", "times": "1/2", "rev-vdW-DF2": [0.42, 0.61, 6.3, 7.4, 8.2], "r²SCAN+rVV10": [0.49, 0.71, 5.2, 6.5, 7.4], "optB88-vdW": [0.45, 0.66, 5.8, 7.0, 7.8], "RPBE": [0.38, 0.76, 4.7, 6.0, 7.0], "bonds_at_the_saddle": "Hf–Cl 3.57 Å", "log10_prefactor": 12.7}, {"step": "HfCpCl2* → HfCl2* + (Cp)*", "times": "1/2", "values": "as above"}, {"step": "HfCpCl* → Hf(Cp)* + Cl*", "times": "1/2", "values": "as above"}, {"step": "(Cp)* → cyclo[CCHCHCHCH]* + H*", "times": "1/2", "values": "as above"}, {"step": "Hf(Cp)* + cyclo[CCHCHCHCH]* → Hf(cyclo[CCHCHCHCH])(Cp)*", "times": "1/2", "rev-vdW-DF2": [-0.3, 0.64, 6.2, 7.3, 8.1], "r²SCAN+rVV10": [-0.43, 0.62, 6.3, 7.4, 8.2], "optB88-vdW": [-0.29, 0.62, 6.3, 7.4, 8.2], "RPBE": [-0.13, 0.64, 6.1, 7.2, 8.1], "bonds_at_the_saddle": "Hf–C 2.87 Å", "log10_prefactor": 12.9}, {"step": "HfCl2* + Cl* → HfCl3*", "times": "1/2", "values": "as above"}, {"step": "HfCl3* + Cl* → HfCl4*", "times": "1/2", "values": "as above"}, {"step": "HfCl4* → HfCl4(g)", "times": "1/2", "values": "as above"}, {"step": "2 H* → H2*", "times": "3/4", "values": "as above"}, {"step": "H2* → H2(g)", "times": "3/4", "values": "as above"}]}, "by_thermodynamics": {"about": "Each reactant's most favourable overall reaction by itself or with the film, whatever its rate, among the calculated solids and this network's gases, by rev-vdW-DF2's free energy at 300 °C.", "HfCp2Cl2": {"reaction": "19 HfSi(s) + HfCp2Cl2(g) → 19/2 HfSi2(s) + 10 HfC(s) + 1/2 HfCl4(g) + 5 H2(g)", "electronic energy, and free energy at 200, 300 and 400 °C with each gas at 1 bar, in eV": {"rev-vdW-DF2": [-5.4, -9.36, -9.87, -10.42], "r²SCAN+rVV10": [-4.81, -8.77, -9.28, -9.82], "optB88-vdW": [-6.1, -10.06, -10.57, -11.12], "RPBE": [-1.61, -5.57, -6.08, -6.63]}, "agreement": "The functionals agree on the sign at 300 °C, where they differ by up to 4.49 eV, or 50% of its mean size."}, "SiH4": {"reaction": "HfSi(s) + SiH4(g) → HfSi2(s) + 2 H2(g)", "electronic energy, and free energy at 200, 300 and 400 °C with each gas at 1 bar, in eV": {"rev-vdW-DF2": [-0.3, -0.83, -0.92, -1.03], "r²SCAN+rVV10": [-0.18, -0.71, -0.81, -0.91], "optB88-vdW": [-0.16, -0.69, -0.79, -0.89], "RPBE": [-0.02, -0.55, -0.64, -0.74]}, "agreement": "The functionals agree on the sign at 300 °C, where they differ by up to 0.28 eV, or 35% of its mean size."}, "H2": "none"}, "decomposition_in_the_gas": {"method": "Single points in Gaussian bases in our DFT code, on PBE0-D3(BJ) structures, for the single steps that a search with the learned potential OrbMol-v2 found likeliest. Saddles have transition-state theory's rates, and bonds that break without one a ceiling, from rejoining at every collision. The rates are for 10 Pa of the vapour in 100 Pa of N2, and are forward ones alone, so less is lost where the products rejoin. Surfaces, chains and routes of several steps aren't counted, and can be far faster. Against 5 measured rates of silanes' and aluminium alkyls' eliminations at high pressure, the rates were off by a mean factor of 18.1 in ωB97M-V, 19.8 in PBE0-D3(BJ) and 86.0 in r²SCAN-D4. As free-energy barriers, in ωB97M-V, 8 differences between them of over 0.2 eV (0.68 on average) were 29% off, and 100% had the right sign. So ωB97M-V missed our pass mark (tenfold, with differences under 50% off and 85% right in sign). No transition metal's rate was checked, nor the slowing at low pressure. These rates aren't in the simulation.", "HfCp2Cl2": {"fastest_at_400_°C": "HfCp2Cl2 → HfCpCl2 + Cp", "log10 of a ceiling on the calculated channels' forward rate per second at 200, 300 and 400 °C": {"ωB97M-V": [-21.7, -14.3, -9.2], "PBE0-D3(BJ)": [-20.1, -13.1, -8.1], "r²SCAN-D4": [-18.5, -11.7, -6.9], "ωB97M(2)": [-23.4, -15.8, -10.4]}}, "SiH4": {"fastest_at_400_°C": "SiH4 → SiH2 + H2", "doubts": ["This molecule is one of the check's. At 837 °C and high pressure, ωB97M-V's rate for single molecules is 7.4 times too slow."], "log10 of the calculated channels' forward rate per second at 200, 300 and 400 °C": {"ωB97M-V": [-13.9, -9.4, -6.3], "PBE0-D3(BJ)": [-14.8, -10.2, -6.9], "r²SCAN-D4": [-15.2, -10.5, -7.2], "ωB97M(2)": [-14.9, -10.2, -7.0], "CCSD(T)": [-14.4, -9.8, -6.7]}}, "H2": {"fastest_at_400_°C": "H2 → 2 H", "log10 of a ceiling on the calculated channels' forward rate per second at 200, 300 and 400 °C": {"ωB97M-V": [-39.8, -31.6, -25.8], "PBE0-D3(BJ)": [-38.0, -30.1, -24.5], "r²SCAN-D4": [-39.4, -31.3, -25.6], "ωB97M(2)": [-39.8, -31.6, -25.8], "CCSD(T)": [-40.2, -31.9, -26.1]}}}}, "simulated_growth": {"about": "Simulated every 25 °C. Growth is the metal's atoms a nm² in the last cycle, and counts from 0.15. It's unlimited, as in chemical vapour deposition, if it's over 30 or if a dose of the precursor by itself still deposits over a quarter as much after 200 to 1,900 s of it, on the shared steps, which lack any traps or routes that this cycle's add. That deposit may then still be changing, by tenfold or more. What one reactant deposits otherwise is named at about that share, and etching is a net loss of the metal. Such rates assume an endless supply of gas. Self-limited growth needn't be saturated, since the cycle may clear the residues that stop a reactant by itself. A window is where growth is self-limited, the metal's share of the deposit is within 9 at.% of the film's, the precursor doesn't go on depositing with its residues, and no foreign solid is named. One is named only if it's favoured at the end of every dose (in unlimited growth, of the precursor's), among the elements and the incomplete set of compounds, nearly all binary, that were calculated. The face also has to hold over one atom a nm² of each of its foreign elements, even if only in whole ligands, so a solid may be favoured within a window too. Of several, the one that gains most for each of its atoms is named, though another may be more stable. All four functionals put every checked deposition from a halide, a carbonyl or RuO4 too far uphill, by about half of its enthalpy's mean size, so a lack of growth, or etching, may be false even where they agree.", "doubt": "The precursor's carbon has no sink in the model's main runs, so any that stays shuts the face, and limits the growth by assumption. A lack of deposition by the precursor alone, or a window's upper end, is therefore no sign that it's stable. In the other limit, if its carbon can also become graphite with no barrier, which may be too easy, the precursor alone first goes on depositing at 575 °C in rev-vdW-DF2. Only bare C atoms and chains become graphite, so any other fragments can jam the face, and delay that by over 100 K.", "rev-vdW-DF2": {"outcomes": {"50 °C": "no growth of HfSi", "75 to 425 °C": "no growth of HfSi, with solid SiC favoured", "450 to 550 °C": "self-limited growth, off the film's composition, with solid C favoured", "575 to 650 °C": "self-limited growth, off the film's composition"}, "°C": [100, 150, 200, 250, 300, 350, 400], "Hf in a cycle": [0, 0, 0, 0, 0, 0, 0.033], "Si in a cycle": [0, 0, 0, 0, 0, 0.0065, 0.066], "Hf from the precursor alone, with no sink for its carbon": [0, 0, 0, 0, 0, 0, 0], "Hf from the precursor alone, if its residues can form solids, and its carbon graphite, with no barrier": [0, 0, 0, 0, 0, 0, 0], "C left in broken ligands by its first dose": [2.1, 7.1, 7.1, 7.3, 8.3, 13, 16], "at_400_°C_where_the_cycles_give_no_growth": {"left_on_each_nm2": {"Si*": 15, "Hf(cyclo[CCHCHCHCH])*": 3.6}, "most_limiting_step": "Hf(Cp)* → Hf* + (Cp)*, in the dose and purge of H2. Its barrier on the bare face is 2.06 eV. Made ten times faster both ways, it raises the growth a few cycles later from 0.033 to 0.25, the most of 25 tried that pile up no residue. Over the last 20 of 200 more cycles the mean growth is 0.24 with that haste, and 0.033 without. It makes a bare adatom, which real growth may not need."}}, "r²SCAN+rVV10": {"outcomes": {"50 to 75 °C": "no growth of HfSi", "100 to 525 °C": "no growth of HfSi, with solid SiC favoured", "550 to 650 °C": "self-limited growth, off the film's composition, with solid SiC favoured"}, "°C": [100, 150, 200, 250, 300, 350, 400], "Hf in a cycle": [0, 0, 0, 0, 0, 0, 0], "Si in a cycle": [0, 0, 0, 0, 0, 0, 0], "Hf from the precursor alone, with no sink for its carbon": [0, 0, 0, 0, 0, 0, 0], "Hf from the precursor alone, if its residues can form solids, and its carbon graphite, with no barrier": [0, 0, 0, 0, 0, 0, 0], "C left in broken ligands by its first dose": [2.5, 6.3, 7.1, 7.1, 7.2, 7.6, 11], "at_400_°C_where_the_cycles_give_no_growth": {"left_on_each_nm2": {"Si*": 15, "Hf(cyclo[CCHCHCHCH])*": 3.8}, "most_limiting_step": "Hf(Cp)* → Hf* + (Cp)*, in the dose and purge of H2. Its barrier on the bare face is 2.36 eV. Made ten times faster both ways, it raises the growth a few cycles later from 0.00046 to 0.0046, the most of 31 tried that pile up no residue. Over the last 20 of 200 more cycles the mean growth is 0.0046 with that haste, and 0.00046 without. It makes a bare adatom, which real growth may not need."}}, "optB88-vdW": {"outcomes": {"50 °C": "no growth of HfSi", "75 to 375 °C": "no growth of HfSi, with solid SiC favoured", "400 °C": "self-limited growth, off the film's composition, with solid SiC favoured", "425 to 500 °C": "self-limited growth, off the film's composition, with solid C favoured", "525 to 650 °C": "self-limited growth, off the film's composition"}, "°C": [100, 150, 200, 250, 300, 350, 400], "Hf in a cycle": [0, 0, 0, 0, 0, 0.035, 0.25], "Si in a cycle": [0, 0, 0, 0, 0, 0.069, 0.47], "Hf from the precursor alone, with no sink for its carbon": [0, 0, 0, 0, 0, 0, 0], "Hf from the precursor alone, if its residues can form solids, and its carbon graphite, with no barrier": [0, 0, 0, 0, 0, 0, 0], "C left in broken ligands by its first dose": [4.0, 7.1, 7.1, 7.2, 7.3, 8.8, 14], "at_375_°C_where_the_cycles_give_no_growth": {"left_on_each_nm2": {"Si*": 15, "Hf(cyclo[CCHCHCHCH])*": 3.0, "C2*": 0.47}, "most_limiting_step": "Hf(Cp)* → Hf* + (Cp)*, in the dose and purge of H2. Its barrier on the bare face is 1.99 eV. Made ten times faster both ways, it raises the growth a few cycles later from 0.11 to 0.3, the most of 29 tried that pile up no residue. Over the last 20 of 200 more cycles the mean growth is 0.28 with that haste, and 0.11 without. It makes a bare adatom, which real growth may not need."}}, "RPBE": {"outcomes": {"50 to 100 °C": "no growth of HfSi", "125 °C": "no growth of HfSi, with solid SiC favoured", "150 to 225 °C": "no growth of HfSi", "250 to 400 °C": "no growth of HfSi, with solid SiC favoured", "425 to 650 °C": "no growth of HfSi"}, "°C": [100, 150, 200, 250, 300, 350, 400], "Hf in a cycle": [0, 0, 0, 0, 0, 0, 0.041], "Si in a cycle": [0, 0, 0, 0, 0, 0.0092, 0.082], "Hf from the precursor alone, with no sink for its carbon": [0, 0, 0, 0, 0, 0, 0], "Hf from the precursor alone, if its residues can form solids, and its carbon graphite, with no barrier": [0, 0, 0, 0, 0, 0, 0.024], "C left in broken ligands by its first dose": [0, 0, 0, 0.011, 0.073, 0.31, 0.73], "at_400_°C_where_the_cycles_give_no_growth": {"left_on_each_nm2": {"Si*": 15, "Hf(cyclo[CCHCHCHCH])*": 0.21}}}, "rev-vdW-DF2, if every adsorbate crowds every other": {"50 to 275 °C": "no growth of HfSi", "300 to 325 °C": "no growth of HfSi, with solid C favoured", "350 to 500 °C": "no growth of HfSi, with solid SiC favoured", "525 to 650 °C": "no growth of HfSi"}, "rev-vdW-DF2, if a metal atom can join or leave the film with one halogen, as at a kink": {"50 °C": "no growth of HfSi", "75 to 300 °C": "no growth of HfSi, with solid SiC favoured", "325 to 350 °C": "self-limited growth, off the film's composition, with solid SiC favoured", "375 to 425 °C": "no growth of HfSi, with solid SiC favoured", "450 to 550 °C": "self-limited growth, off the film's composition, with solid C favoured", "575 to 650 °C": "self-limited growth, off the film's composition"}}, "one_simulated_cycle": {"about": "Cycle 42 of rev-vdW-DF2's simulation at 450 °C, on each nm². Only the largest amounts are given.", "doses": [{"dose": "HfCp2Cl2", "gases_given_off_less_taken_up": {"H2(g)": 1.1, "HfCp2Cl2(g)": -0.39, "HfCl4(g)": 0.2, "C2H2(g)": 0.1}, "left_after_its_purge": {"Si*": 15, "Hf(cyclo[CCHCHCHCH])*": 3.0, "C2*": 0.91, "CHCHC*": 0.19, "CHCHCHC*": 0.079}, "change_in_solids": {}}, {"dose": "SiH4", "gases_given_off_less_taken_up": {"H2(g)": 1.0, "SiH4(g)": -0.38, "C2H2(g)": 0.14}, "left_after_its_purge": {"Si*": 15, "Hf(cyclo[CCHCHCHCH])*": 3.0, "C2*": 1.3}, "change_in_solids": {"HfSi2(s)": 0.29, "HfSi(s)": -0.26}}, {"dose": "H2", "gases_given_off_less_taken_up": {"H2(g)": -3.5, "CH4(g)": 1.1, "C2H4(g)": 0.61, "C2H2(g)": 0.57}, "left_after_its_purge": {"Si*": 15, "Hf(cyclo[CCHCHCHCH])*": 2.9, "C2*": 0.061}, "change_in_solids": {"HfSi(s)": 0.27, "HfSi2(s)": -0.11}}]}, "simulated_window_up_to_400_°C": {"rev-vdW-DF2": "none", "r²SCAN+rVV10": "none", "optB88-vdW": "none", "RPBE": "none", "agreement": "No functional has one.", "rev-vdW-DF2, if every adsorbate crowds every other": "none", "rev-vdW-DF2, if the steps whose tops weren't found have no barrier": "none", "rev-vdW-DF2, if a metal atom can join or leave the film with one halogen, as at a kink": "none", "self-limited growth, without the window's other conditions": {"rev-vdW-DF2": "none", "r²SCAN+rVV10": "none", "optB88-vdW": "400 °C", "RPBE": "none"}}}